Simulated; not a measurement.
{"formula": "Co3Zn5", "space_group": "Cmmm", "property": "electric field gradients and quadrupole couplings", "method": {"name": "r²SCAN", "program": "dft", "known_error": "In our tests on 74 crystals, none a known magnet or with a U, 83 quadrupole couplings lay typically 10% from the measured ones, but small ones can be far off, and in four salts with nearly degenerate d orbitals Fe's Mössbauer splittings were mostly 1.6 to 3 times too large."}, "notes": ["The gradients are for atoms at rest. Vzz is the tensor's principal value of largest size. A coupling is the size of eQVzz/h, for the isotope's tabulated quadrupole moment Q (Stone, IAEA, INDC(NDS)-0833, 2021). A site's number counts its element's sites in the structure's order.", "The gradients are those of the magnetic state, whose order, uneven filling of the orbitals or slight distortion can give a site a gradient or an asymmetry that the structure's symmetry forbids. Where it makes a site's atoms differ, the largest is given. An NQR line leaves out the hyperfine field of that order, which would split it.", "The remaining notes are on the crystal's structure and ground state.", "r²SCAN puts the magnetic metals Cr, Fe and Co too low in energy beside many of their compounds, so one that has been made can seem unstable, most of all where that element is among its competing phases.", "r²SCAN can give a metal moments that are too large, or that the real one lacks, and can choose the wrong order."], "caution": "Some of these results are doubtful; see the notes after them.", "values": {"sites": {"Co1": {"Vzz_1e21_V_per_m2": -4.9, "asymmetry": 0.1, "Vzz_axis": "along a", "isotope": "59Co", "quadrupole_coupling_size_MHz": 49.8, "highest_NQR_line_MHz": 10.7}, "Co2": {"Vzz_1e21_V_per_m2": -0.99, "asymmetry": 0.33, "Vzz_axis": "along a", "isotope": "59Co", "quadrupole_coupling_size_MHz": 10.0, "highest_NQR_line_MHz": 2.12}, "Zn1": {"Vzz_1e21_V_per_m2": 3.93, "asymmetry": 0.12, "isotope": "67Zn", "quadrupole_coupling_size_MHz": 11.6, "highest_NQR_line_MHz": 3.47}, "Zn2": {"Vzz_1e21_V_per_m2": 3.01, "asymmetry": 0.97, "isotope": "67Zn", "quadrupole_coupling_size_MHz": 8.89, "highest_NQR_line_MHz": 2.36}, "Zn3": {"Vzz_1e21_V_per_m2": -1.71, "asymmetry": 0.88, "isotope": "67Zn", "quadrupole_coupling_size_MHz": 5.04, "highest_NQR_line_MHz": 1.36}}}, "structure": {"cell": {"a": 7.292, "b": 7.396, "c": 3.704}, "sites": [["Co", "2a", 0, 0, 0], ["Co", "4j", 0, 0.2541, 0.5], ["Zn", "2b", 0.5, 0, 0], ["Zn", "4e", 0.25, 0.25, 0], ["Zn", "4h", 0.2384, 0, 0.5]], "relaxed_in": "r²SCAN", "starting_structure": "a calculated one from the Alexandria database"}, "ground_state": {"method": "r²SCAN", "program": "dft", "energy_above_hull_meV_per_atom": 65, "magnetic_order": "ferromagnetic"}, "notes_on_the_results": {"notes": ["By Löwdin's projections, Co1's d orbitals hold 8.01 electrons, and dxy + dx²−y² − (dxz + dyz)/2 − dz² is −0.30, with z along the axis of Vzz; Co2's d orbitals hold 7.96 electrons, and dxy + dx²−y² − (dxz + dyz)/2 − dz² is −0.09, with z along the axis of Vzz. These counts move charge from anions to cations, so they compare only between sites with like neighbours, and to about 0.03 electron. A positive imbalance makes Vzz more positive, but uneven p orbitals, which aren't counted, often outweigh it.", "At Zn1, Zn2 and Zn3, a coarser mesh of k-points may change the gradient by up to a quarter, or by 0.04 × 10²¹ V/m² where it is small.", "Where the asymmetry is near 1, Vzz's sign and axis say little."]}, "run_times": {"this_property": ["r²SCAN single point with electric field gradients, 2 runs (8 atoms, spin-polarised): 77 s (1,728 k-points) and 2.2 min (3,840 k-points) on 16 vCPUs (AMD EPYC).", "r²SCAN single point (8 atoms, 896 k-points, spin-polarised): 48 s on 16 vCPUs (AMD EPYC).", "Together these used 68 vCPU-minutes."]}}